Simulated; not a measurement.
{"formula": "AsO2", "space_group": "Pnma", "property": "point defect", "of": {"defect": "Cl on O's site", "site": ["O", "4c", 0.2495, 0.25, 0.0555]}, "method": {"name": "r²SCAN+rVV10 supercell at one k-point, searched from several starting structures in PBEsol, relaxed in VASP, given its energies by single points in our DFT code, corrected for its size, and set against HSE06's band edges", "program": "VASP 6.6.1 for the supercells' structures, with our DFT code for their energies, our DFT code for the band edges and the permittivity, and pydefect 0.10.1 for the correction", "known_error": "Twenty donors' levels were 0.15 eV from measured ones on average, but the seven deeper than 0.1 eV were 0.4 off and the worst 1.4; formation energies were 0.5 eV off for Schottky and Frenkel pairs, nearly all in halides, and a like calculation of neutral oxygen vacancies was 0.8 eV off. All those tests but the oxygen vacancies' had VASP's energies for the supercells, and not our DFT code's. The cells weren't relaxed again in our DFT code, which would usually change the energies only slightly."}, "notes": ["The remaining notes are on the crystal's structure and ground state.", "The gap in r²SCAN+rVV10 is typically 20 to 30% too narrow, by our tests."], "caution": "Some of these results are doubtful; see the notes after them.", "structure": {"cell": {"a": 8.458, "b": 5.242, "c": 7.251}, "sites": [["As", "4c", 0.0722, 0.25, 0.1731], ["As", "4c", 0.2665, 0.25, 0.8044], ["O", "4c", 0.2495, 0.25, 0.0555], ["O", "4c", 0.4069, 0.25, 0.4434], ["O", "8d", 0.0846, 0.5045, 0.321]], "relaxed_in": "r²SCAN+rVV10", "starting_structure": "a measured one from the Crystallography Open Database"}, "values": {"host_band_gap_eV": 5.53, "stable_charges": [1, -1], "transition_levels": [{"charges": "+1/-1", "above_valence_band_eV": 3.18, "below_conduction_band_eV": 2.35}], "formation_energy_with_fermi_level_at_valence_band_top_eV": {"+1": -0.75, "0": 3.31, "-1": 5.61}, "formation_energy_with_fermi_level_in_mid_gap_eV": 2.02, "growth_for_these_energies": {"favours_the_defect": "most", "chemical_potentials_from_elements_at_0_K_eV": {"Cl": -1.2, "O": -1.21}, "in_equilibrium_with": ["Cl₂ gas at 1000 K and 1 bar", "solid As₂O₃ from the Materials Project"]}}, "ground_state": {"method": "r²SCAN+rVV10", "program": "our DFT code", "energy_above_hull_meV_per_atom": 0, "magnetic_order": "none"}, "notes_on_the_results": {"notes": ["Charges from +1 to −1 were calculated, in a supercell of 96 atoms whose images lie 11.1 Å apart. There, at one mean-value k-point, away from Γ, VASP relaxed 13 defect structures with PBEsol, and then, with r²SCAN+rVV10, the best at each charge that the defect held. A relaxation stops, often at its first step in the second functional, once it is predicted to gain under 4 meV more in the first or 8 meV in the second, and that gain is counted. One that runs out of steps may have up to 50 meV left. The size correction (after Kumagai and Oba) uses a static permittivity of 5.6 to 14.2 by axis. Of the two sites on which it settled, it is on the one that is lowest at a charge of +1, by 0.27 eV in PBEsol. Its other charges were started only there, and on another site its levels may differ.", "Aligned by the mean electrostatic potential, HSE06's valence-band top lies 0.57 eV below r²SCAN+rVV10's, and its conduction-band bottom 0.52 eV above r²SCAN+rVV10's, whose gap is 4.45 eV with the supercell's settings. Unless it is said below, a deep level stays put while those edges move, so its depth changes by that edge's shift.", "The formation energies and levels are from single points in our DFT code with r²SCAN+rVV10, at the same k-point, on the structures that VASP relaxed: the perfect cell's and the defect's at charges of +1, 0 and −1. The elements' energies are our DFT code's too, as the chemical potentials are. The structures, the spins and the orbitals that decide which states count are VASP's. So are r²SCAN's own gap and band edges above.", "The level (+1/−1) takes more than one electron at once (negative U), and there the charge 0 lies 0.88 eV higher.", "At a charge of +1, it has 1 As at 2.13 Å, where O had 2 As at 1.72 to 1.83 Å (of which 1 As is now 2.88 Å away), and one As atom has moved 1.2 Å away from the defect's site. At a charge of −1, it has 2 As at 2.50 to 2.89 Å and 4 O at 2.89 to 3.01 Å, where O had 2 As at 1.72 to 1.83 Å and 2 O at 2.55 Å, and lies 0.4 Å off the site, and one O atom has moved 1.5 Å away from the defect's site.", "It didn't settle on every site, so a lower one may have been missed.", "Cl₂ and O₂ are taken as no richer than at 1000 K and 1 bar, and all else is at 0 K. With the Fermi level less than 0.75 eV above the valence-band top its energy is below zero, so it would form until it had pushed the Fermi level back. The supercell's shape and volume were held, and the strain around this Cl reaches its images, so the formation energies may be too high or too low.", "Only the nearest neighbours are listed, so longer bonds may be left out. HSE06 often makes so wide a gap too narrow, by a few tenths of an eV or, in the widest, by over 2 eV, so levels may lie further from one edge or both than is given, and one just inside the true gap may be missed. The edges' error also passes into the formation energies of charged states, and of those with a shallow or localised carrier.", "The remaining notes are on the crystal's structure and ground state.", "Only estimates put some other structures of this formula higher, so one may still be lower. They rest partly on a stored DFT result in ABINIT's r²SCAN, shifted by a fit to the scale of our DFT code's r²SCAN+rVV10, and partly on structures that a learned potential relaxed, and DFT didn't."]}, "run_times": {"this_property": ["Our DFT code, r²SCAN single point, 2 runs (24 atoms): 12 s (36 k-points) and 29 s (120 k-points) on 4 vCPUs (AMD EPYC).", "Our DFT code, r²SCAN single point with band energies, 3 runs (24 atoms, 36 k-points): from 8 s (bands at 27 k-points) to 12 s (bands at 66 k-points) on 16 vCPUs (AMD EPYC), summing to 31 s.", "Our DFT code, r²SCAN single point with band energies (24 atoms, 64 k-points, bands at 4 k-points): 18 s on 4 vCPUs (AMD EPYC).", "Our DFT code, HSE06 single point with band energies (24 atoms, 24 k-points, bands at 4 k-points): 97 s on 16 vCPUs (AMD EPYC).", "Our DFT code, r²SCAN DFPT Γ-point phonons, permittivity and Born charges with their ground state (24 atoms, 36 k-points, further k-points of its own for the field's response): 63 s on 16 vCPUs (AMD EPYC).", "pydefect, finite-size charge corrections, 12 runs: 2 to 4 s each on 4 vCPUs (AMD EPYC), summing to 34 s.", "Our DFT code, r²SCAN+rVV10 single point, 4 runs (96 atoms, 1 k-point): from 35 s to 60 s (spin-polarised) on 4 vCPUs (Intel Xeon), summing to 2.9 min.", "Our DFT code, r²SCAN+rVV10 single point with band energies (24 atoms, 64 k-points, bands at 4 k-points): 25 s on 4 vCPUs (Intel Xeon).", "Its runs, timed or not, include those on the perfect crystal, and any on an element, but not those behind its hull of competing phases."]}}